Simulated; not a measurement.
{"material": "amorphous Hf₆₀La₄₀ oxynitride with 13% N", "family": "amorphous high-κ oxides", "design": {"base": "Hf", "second": "La", "second_percent": 40, "third": null, "third_percent": 0, "fourth": null, "fourth_percent": 0, "nitrogen": 13}, "nominal_atomic_percent": {"Hf": 22.3, "La": 14.87, "N": 8.17, "O": 54.66}, "method": "One cell of this glass, which learned potentials quenched from the melt and DFT then relaxed. One cell's values scatter about the glass's. Springs kept the hot anions from pairing. So fast a quench leaves more disorder than a real glass has, and the composition may really crystallise or unmix. VASP then calculated the cells in r²SCAN+rVV10 at one k-point, without spin. A cell counts as relaxed if no force is over 0.15 eV/Å. A learned potential proposes how the ions follow a strain or a field, and directions in which it slides are pinned. That can leave one cell's modulus a fifth too high. The moduli are Voigt's averages, an upper bound. Neighbours are counted within 1.32 times the cation's usual distance to its three nearest anions, and their means are over the cations. The mean bond length averages each kind of bond's median. The formation energy is from the elements' crystals and molecules, whose runs had their own cutoff and k-meshes, with no correction. The electrons' responses are plain r²SCAN's. The spectrum is of independent electrons on a finer mesh, with the empty bands raised by HSE06's shift. Tauc's line is fitted where α is 30,000 to 200,000 per cm, and no gap is given where it ends well below the cells' lowest transitions. The index is at 633 nm, from ε∞ in a finite field, with that spectrum's dispersion.", "check_against_measurements": {"summary": "Against measurements on dense films and bulk glasses of oxides and oxynitrides, this method's mean error, and its root-mean-square error in a change, were: density 1% low and 5% (45 cases); Young's modulus 18% low and 21% (29 cases); index 1% high and 3% (34 cases); dielectric constant κ 3% low and 37% (76 cases); Tauc gap 13% low and 23% (31 cases, and 1 with no value). Over amorphous materials of all sorts, they were 1% high and 2% for 50 bond lengths, and 1% high and 13% for 53 coordination numbers. No formation energy or thermal conductivity was compared.", "properties": {"density": {"bar": "met", "least_change_taken_as_resolved": "12%"}, "Young's modulus": {"bar": "missed, with an error in a change of 21% (23% among films), against a bar of 11% and 64% for predicting no change", "least_change_taken_as_resolved": "26%"}, "refractive index": {"bar": "missed, with an error in a change of 4.1% among films, against a bar of 3.5% and 19% for predicting no change", "least_change_taken_as_resolved": "7%"}, "dielectric constant κ": {"bar": "missed, with an error in a change of 37% (45% among films), against a bar of 15% and 90% for predicting no change", "least_change_taken_as_resolved": "57%"}, "Tauc gap": {"bar": "missed, with an error in a change of 23%, against a bar of 9% and 39% for predicting no change", "least_change_taken_as_resolved": "26%"}, "mean bond length": {"bar": "missed, with an error in a change of 2.7% among films, against a bar of 2% and 22% for predicting no change", "least_change_taken_as_resolved": "4%"}, "mean coordination number": {"bar": "missed, with an error in a change of 13% (15% among films), against a bar of 10% and 69% for predicting no change", "least_change_taken_as_resolved": "17%"}}}, "known_limit": "In the comparison with measurements, five of nine films with much La or Zr had a calculated κ of 1.6 to 1.8 times the measured one, though two of LaLuO₃ had a third too little. So a rise in κ that comes from adding either may not be real.", "atoms_in_the_cell": {"Hf": 22, "La": 16, "N": 8, "O": 56}, "density_g_per_cm3": 8.005, "youngs_modulus_gpa": 92.818, "mean_coordination": 6.158, "mean_bond_length_angstrom": 2.273, "formation_energy_ev_per_atom": -3.447, "bulk_modulus_gpa": 101.523, "shear_modulus_gpa": 34.438, "failures": [], "structure_from_the_learned_potential": {"cubic_cell_side_angstrom": 11.43, "positions_angstrom": {"Hf": [[10.072, 2.917, 3.548], [6.55, 4.904, 8.593], [5.806, 7.016, 10.839], [6.633, 3.837, 0.159], [11.317, 2.315, 0.706], [10.661, 9.274, 1.192], [0.608, 4.169, 9.528], [11.353, 7.89, 4.345], [4.787, 6.311, 2.435], [5.127, 10.866, 4.156], [3.546, 4.58, 0.028], [6.897, 2.308, 4.113], [7.15, 0.063, 7.011], [0.469, 7.645, 8.034], [3.579, 7.923, 4.827], [9.188, 6.429, 10.519], [0.907, 10.506, 10.322], [2.758, 5.253, 7.865], [2.291, 1.777, 10.14], [5.909, 5.509, 5.59], [7.466, 8.186, 4.944], [4.505, 1.401, 1.681]], "La": [[6.861, 9.415, 1.273], [2.207, 4.26, 3.834], [3.361, 9.176, 0.955], [4.78, 8.55, 8.03], [9.65, 10.814, 4.316], [8.292, 0.939, 1.256], [9.144, 2.293, 9.132], [8.642, 5.88, 2.655], [1.433, 0.615, 3.426], [9.499, 5.417, 6.669], [4.447, 2.462, 6.717], [8.774, 9.67, 9.333], [5.475, 0.258, 10.036], [0.795, 2.341, 6.716], [2.009, 10.526, 6.711], [0.731, 6.018, 1.025]], "N": [[4.05, 8.194, 2.952], [2.671, 11.401, 9.29], [10.643, 1.243, 2.38], [5.344, 4.949, 10.395], [6.108, 0.928, 2.908], [9.241, 7.946, 4.035], [1.113, 9.025, 0.223], [2.38, 3.228, 8.601]], "O": [[2.812, 5.274, 1.856], [7.949, 9.944, 5.866], [6.28, 1.872, 0.415], [7.146, 4.205, 6.768], [8.462, 5.525, 8.897], [10.922, 7.529, 6.354], [1.279, 0.721, 0.296], [8.079, 5.229, 0.362], [3.581, 11.17, 2.948], [6.417, 7.149, 1.403], [4.705, 11.081, 0.682], [5.204, 4.323, 1.558], [10.985, 3.97, 2.001], [6.074, 6.919, 8.798], [0.561, 9.648, 8.471], [10.371, 10.489, 10.931], [10.079, 7.364, 0.959], [8.947, 10.164, 1.979], [6.456, 9.494, 3.642], [1.469, 3.616, 0.027], [5.49, 3.587, 4.785], [3.972, 5.89, 4.414], [0.64, 5.63, 8.048], [7.184, 3.295, 9.673], [4.053, 6.77, 0.457], [7.508, 10.894, 10.914], [1.698, 8.601, 5.165], [9.51, 4.657, 4.495], [6.572, 6.287, 3.798], [10.796, 5.199, 10.711], [2.265, 4.265, 6.169], [10.6, 3.567, 7.909], [0.426, 2.739, 4.509], [2.939, 2.295, 2.694], [2.59, 7.4, 7.666], [5.004, 8.848, 10.501], [8.049, 3.172, 2.652], [0.573, 6.352, 3.392], [0.042, 9.534, 3.047], [4.727, 4.973, 7.337], [7.608, 6.665, 6.232], [10.283, 7.663, 9.26], [3.846, 2.412, 11.275], [8.864, 0.32, 7.947], [2.721, 1.178, 5.878], [4.119, 9.849, 5.689], [7.803, 7.969, 10.737], [0.169, 2.11, 9.853], [5.293, 7.541, 5.933], [5.946, 0.814, 5.492], [6.504, 10.147, 8.281], [5.999, 1.383, 8.045], [2.34, 5.513, 10.01], [8.724, 1.591, 4.751], [9.464, 2.367, 11.408], [0.205, 11.383, 5.475]]}}, "structure_relaxed_by_dft": {"cubic_cell_side_angstrom": 11.408, "positions_angstrom": {"Hf": [[10.04, 2.93, 3.522], [6.539, 4.834, 8.599], [5.841, 6.955, 10.85], [6.659, 3.795, 0.229], [11.272, 2.352, 0.689], [10.617, 9.251, 1.201], [0.613, 4.173, 9.49], [11.344, 7.887, 4.331], [4.786, 6.29, 2.463], [5.111, 10.859, 4.162], [3.562, 4.547, 0.054], [6.863, 2.343, 4.09], [7.126, 0.088, 6.997], [0.483, 7.647, 7.995], [3.575, 7.914, 4.849], [9.185, 6.418, 10.481], [0.91, 10.453, 10.31], [2.759, 5.255, 7.856], [2.269, 1.764, 10.119], [5.91, 5.496, 5.597], [7.436, 8.163, 4.943], [4.47, 1.367, 1.677]], "La": [[6.806, 9.407, 1.259], [2.183, 4.252, 3.829], [3.366, 9.117, 0.926], [4.828, 8.508, 8.053], [9.612, 10.781, 4.332], [8.271, 0.923, 1.272], [9.115, 2.347, 9.106], [8.648, 5.892, 2.637], [1.413, 0.599, 3.404], [9.506, 5.441, 6.668], [4.414, 2.479, 6.674], [8.769, 9.674, 9.299], [5.484, 0.331, 10.027], [0.777, 2.302, 6.68], [2.02, 10.503, 6.721], [0.778, 6.065, 0.974]], "N": [[4.042, 8.179, 2.964], [2.662, 11.35, 9.271], [10.61, 1.247, 2.346], [5.349, 4.902, 10.405], [6.069, 0.945, 2.913], [9.23, 7.943, 4.037], [1.102, 8.93, 0.208], [2.364, 3.217, 8.57]], "O": [[2.805, 5.263, 1.863], [7.922, 9.912, 5.891], [6.236, 1.841, 0.453], [7.122, 4.143, 6.753], [8.479, 5.387, 8.905], [10.926, 7.497, 6.315], [1.254, 0.701, 0.269], [8.027, 5.277, 0.338], [3.57, 11.154, 2.932], [6.418, 7.156, 1.436], [4.725, 11.016, 0.683], [5.194, 4.312, 1.579], [10.946, 3.988, 1.987], [6.124, 6.857, 8.809], [0.504, 9.646, 8.451], [10.355, 10.459, 10.925], [10.061, 7.34, 0.948], [8.916, 10.123, 1.979], [6.457, 9.508, 3.651], [1.501, 3.594, 0.013], [5.439, 3.605, 4.76], [3.977, 5.893, 4.433], [0.658, 5.642, 8.033], [7.124, 3.219, 9.709], [4.072, 6.729, 0.48], [7.519, 10.905, 10.874], [1.696, 8.613, 5.166], [9.459, 4.639, 4.496], [6.577, 6.284, 3.807], [10.792, 5.189, 10.701], [2.281, 4.251, 6.162], [10.619, 3.574, 7.863], [0.395, 2.735, 4.485], [2.883, 2.296, 2.643], [2.606, 7.423, 7.644], [5.026, 8.783, 10.494], [7.978, 3.214, 2.586], [0.575, 6.352, 3.362], [0.051, 9.541, 3.036], [4.726, 4.99, 7.338], [7.594, 6.641, 6.252], [10.231, 7.615, 9.171], [3.848, 2.362, 11.225], [8.84, 0.367, 7.934], [2.722, 1.161, 5.821], [4.129, 9.835, 5.706], [7.819, 7.963, 10.709], [0.136, 2.134, 9.848], [5.322, 7.547, 5.912], [5.954, 0.836, 5.468], [6.479, 10.162, 8.278], [5.963, 1.41, 8.007], [2.356, 5.506, 9.995], [8.696, 1.6, 4.666], [9.401, 2.403, 11.399], [0.187, 11.358, 5.486]]}}, "run_times": ["melt and quench on the learned potential PET-MAD-S 1.6 (with VASP's single points, to correct its pressure), 6 runs (97 to 102 atoms): 7,153 to 8,413 s each on 4 vCPUs (AMD EPYC).", "r²SCAN+rVV10 relaxation in VASP, 6 runs (97 to 102 atoms): 671 to 6,062 s each on 16 vCPUs (AMD EPYC, Intel Xeon).", "r²SCAN response to a field in VASP, 4 runs (97 to 102 atoms): 1,719 to 3,729 s each on 16 vCPUs (AMD EPYC, Intel Xeon).", "r²SCAN+rVV10 force constants in VASP, 4 runs (97 to 102 atoms): 971 to 2,112 s each on 16 vCPUs (AMD EPYC).", "r²SCAN+rVV10 elastic constants in VASP, 6 runs (97 to 102 atoms): 1,459 to 4,939 s each on 16 vCPUs (AMD EPYC).", "HSE06 levels in VASP, 4 runs (97 to 102 atoms): 407 to 566 s each on 16 vCPUs (AMD EPYC, Intel Xeon).", "r²SCAN optical spectrum in VASP, 4 runs (97 to 102 atoms): 1,508 to 2,242 s each on 16 vCPUs (AMD EPYC)."]}